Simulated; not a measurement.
{"material": "amorphous Zr₅₆Ti₃₃Si₁₁", "nominal_atomic_percent": {"Si": 11.0, "Ti": 33.0, "Zr": 56.0}, "how_its_cells_were_made": "The learned potential PET-MAD-S 1.6 cooled 6 melts of about 100 atoms (starting temperature 2200 to 2500 K) at 24 to 28 K/ps, with its pressure corrected to DFT's, to 45% of their starting temperature, and then to 300 K in a few ps. VASP, in r²SCAN at one k-point, without spin, then relaxed each glass's atoms and volume at 0 K. So fast a quench leaves more disorder than a real glass has, and the composition may really crystallise or unmix.", "cell": "Number 1 of 6. One cell's values scatter about the glass's.", "atoms_in_the_cell": {"Si": 11, "Ti": 33, "Zr": 56}, "structure": {"method": "A learned potential's quench, relaxed in r²SCAN by VASP.", "cubic_cell_side_angstrom": 12.653, "positions_angstrom": {"Si": [[11.01, 0.92, 12.52], [1.41, 1.76, 10.26], [6.83, 3.54, 5.47], [2.04, 9.93, 4.75], [8.92, 7.03, 6.33], [6.99, 2.08, 10.72], [3.79, 12.2, 7.55], [0.47, 6.24, 4.53], [10.13, 10.43, 9.22], [5.85, 7.28, 5.66], [1.22, 9.54, 10.35]], "Ti": [[6.14, 3.14, 8.29], [10.47, 4.51, 9.09], [6.61, 1.29, 3.85], [12.41, 10.35, 8.16], [8.46, 11.84, 4.53], [0.1, 8.47, 5.87], [8.86, 2.18, 8.76], [8.11, 7.31, 2.19], [9.78, 5.24, 1.42], [11.53, 3.89, 4.33], [4.54, 7.6, 7.79], [11.24, 9.07, 11.1], [3.57, 11.77, 0.38], [7.13, 8.56, 7.56], [6.91, 5.75, 7.53], [10.64, 0.04, 7.95], [11.65, 2.87, 7.19], [4.25, 5.0, 8.77], [0.59, 1.39, 4.77], [4.91, 1.9, 6.04], [1.23, 10.37, 0.2], [11.28, 1.92, 9.91], [11.11, 10.99, 0.43], [8.59, 10.0, 1.12], [7.62, 5.78, 4.44], [2.71, 5.28, 3.13], [3.56, 3.55, 1.08], [7.7, 1.31, 6.44], [3.33, 2.77, 3.93], [11.13, 2.86, 1.81], [5.19, 4.26, 11.43], [1.15, 2.78, 2.43], [5.98, 12.08, 5.69]], "Zr": [[7.74, 8.96, 4.44], [10.47, 6.93, 4.0], [12.56, 7.52, 8.98], [11.58, 0.3, 2.62], [9.31, 2.99, 12.03], [11.54, 5.91, 6.8], [1.5, 11.81, 2.73], [0.64, 4.29, 9.14], [12.42, 11.42, 5.43], [10.5, 10.1, 3.32], [0.1, 5.41, 1.85], [0.62, 8.53, 2.82], [10.29, 1.24, 5.14], [2.32, 9.71, 7.63], [11.22, 5.95, 11.35], [3.85, 6.62, 0.46], [8.65, 3.13, 3.21], [8.82, 0.24, 1.54], [3.01, 7.47, 4.93], [3.44, 9.48, 2.22], [6.52, 2.15, 0.81], [8.04, 11.26, 7.65], [12.5, 3.34, 12.15], [2.43, 4.38, 11.25], [1.56, 3.84, 5.68], [10.14, 9.47, 6.39], [8.64, 7.34, 12.02], [12.32, 11.94, 10.56], [1.88, 6.31, 7.26], [5.3, 10.2, 8.96], [5.33, 7.25, 3.06], [6.2, 11.91, 11.95], [10.99, 7.91, 1.08], [4.78, 9.77, 5.79], [2.75, 11.97, 10.17], [5.63, 4.13, 2.99], [4.51, 4.9, 5.78], [6.05, 7.14, 10.25], [7.87, 4.81, 10.22], [1.22, 0.8, 0.19], [3.12, 2.37, 8.19], [6.88, 5.35, 0.56], [0.89, 0.49, 7.73], [3.12, 12.42, 5.04], [3.85, 9.42, 11.45], [7.93, 9.83, 10.73], [9.1, 12.61, 10.81], [6.13, 8.95, 0.56], [1.03, 7.45, 12.31], [4.18, 0.87, 2.33], [9.47, 7.57, 8.99], [6.2, 11.22, 2.68], [4.16, 1.69, 11.32], [9.23, 4.23, 6.43], [2.85, 7.12, 10.01], [6.05, 0.48, 8.77]]}}, "density": {"method": "The volume that VASP's r²SCAN gave after the learned potential's quench.", "known_error": "Against 31 measured amorphous metals it was 3% high on average, and its root-mean-square error in a change was 9%.", "g_per_cm3": 5.74}, "resistivity": {"method": "Calculated by the Kubo–Greenwood formula, in r²SCAN without spin, by our plane-wave PAW DFT code, at 500 eV on a shifted 3×3×3 mesh. The formula's delta function is broadened to a half-width of 0.1 eV at 1/e of its height. The conductivity is averaged over the axes. The structure is VASP's relaxed one, with no thermal motion, so the temperature enters only by the Fermi function. Spin–orbit coupling, localisation beyond the cell, and a real sample's impurities, voids and surfaces are left out.", "known_error": "It narrowly missed our bar on 93 measured amorphous metals with under 40% of Mn, Fe and Co. It was about 10% low on average, and the root-mean-square error of the logarithm was 26% (32% among films), against 53% for one constant. By a split made afterwards, the 71 that are based on transition metals give 21% against 28%, with 83% of clearly different pairs in the right order, where our bar is 85%. All ten that measure over 300 µΩ cm came out at 0.4 to 0.7 of that. Only one of the 93 held nitrogen, and none was a boride or phosphide of an early transition metal.", "at_300_k_microohm_cm": 172.0, "at_other_broadenings_microohm_cm": {"0.05 eV": 173.0, "0.2 eV": 169.0, "0.4 eV": 163.0}, "notes_on_the_results": {"cautions": ["Among the checked alloys that were calculated at 100 to 200 µΩ cm, one constant did as well as this method (22%), so a small difference from another such alloy may not be real."]}}, "density_of_states": {"method": "Our sums over the same levels, in r²SCAN without spin, by our plane-wave PAW DFT code, each broadened by exp(−x²/s²) with s = 0.15 eV, and counting both spins.", "known_error": "It wasn't checked against measurements. A measured Sommerfeld coefficient is larger than the bare one, by the electrons' coupling to vibrations and spins.", "at_the_fermi_level_per_ev_and_atom": 1.1}, "run_times": ["r²SCAN ground state and Kubo–Greenwood sums in our DFT code (100 atoms): 314 s on 16 vCPUs (AMD EPYC)."]}